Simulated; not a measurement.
{"material": "amorphous SiO₂/largely crystalline HfO₂ with an oxide layer of 75% Sc and 25% Mg", "family": "dipole layers between amorphous silica and largely crystalline hafnia", "design": {"dopant": "Mg", "codopant": "Sc", "share": 75}, "added_cations_1e14_per_cm2": {"Mg": 1.81, "Sc": 5.44}, "method": "Learned potentials made this structure. NEP89 quenched the two films, and PET-MAD relaxed them, and then, with every mass set to 25 u, melted the middle of the stack at 5000 K, held it at 3200 K for 4.5 ps, cooled it to 1400 K in 9 ps and then to 100 K, and relaxed it. r²SCAN at 500 eV (PAW, Γ point, dipole correction) then relaxed it for up to 12 steps, towards 0.12 eV/Å. Atoms tagged 0 stayed where the potentials put them, and those tagged 2 moved as one body. The undoped stacks' and crystalline oxides' values were calculated beforehand in the DFT code, with the same PAW files. A threshold shift is the vacuum step of a blank, which is the same stack with a layer of HfO₂, less this stack's.", "check_against_measurements": "This method missed its check: for six elements, differences between mean shifts were 0.32 V off, where 0.25 was allowed and predicting no change gives 0.44. That supports a large change's direction, and not its size. The other quantities are unchecked. Measured with Sc alone, in other stacks: −0.05 V for a whole film of its oxide, with fixed charge taken out (Adachi et al., ECS Transactions 11(4), 157, 2007).", "limits": "There is no silicon channel, gate metal or fixed charge, and the layer was put at the interface by hand. The potentials have no explicit long-range electrostatics. PET-MAD's energies favour large dipoles more than r²SCAN's do, so it probably exaggerates differences between layers. The slab's free faces can set its gap. The melt's height is fixed by an assumed volume for each oxide, which the added thickness mostly repeats.", "note": "This is one small glass. Its step scatters from glass to glass by 0.6 to 1.2 V, depending on the layer, so only the mean of many is a prediction. A state's shares are as the DFT code divides it among the atoms, and another division would give other shares.", "zero_of_the_shifts": "The blank only adds HfO₂ to HfO₂, which should shift nothing, yet its vacuum step lies 0.26 ± 0.05 V from that of the stack with no layer, for an unknown cause. So the zero of these shifts is unsure by about that much, and those from the blank were mostly more negative than the measured ones. This layer's mean shift is negative from the blank and positive from the stack with no layer, so the calculation doesn't show which way it moves a threshold.", "threshold_shift_of_all_cells_V": {"mean": -0.183, "standard_error": 0.07, "cells": 128, "mean_from_the_stack_with_no_layer": 0.082}, "r2SCAN": {"vacuum_step_hafnia_less_silica_eV": -2.586, "slab_gap_eV": 3.323, "highest_filled_state_shares": {"O": 0.95, "Si": 0.04, "Hf": 0.0, "Mg": 0.01, "Sc": 0.0}, "lowest_empty_state_shares": {"O": 0.39, "Si": 0.0, "Hf": 0.61, "Mg": 0.0, "Sc": 0.0}, "threshold_shift_V": 1.62, "largest_force_left_eV_per_angstrom": 0.058, "dopants": {"Mg": {"effective_coordination_number": 4.08, "oxygen_bond_angstrom": 2.027, "share_of_its_oxygens_on_Si": 0.67, "share_of_its_oxygens_on_Hf": 0.44}, "Sc": {"effective_coordination_number": 4.63, "oxygen_bond_angstrom": 2.049, "share_of_its_oxygens_on_Si": 0.57, "share_of_its_oxygens_on_Hf": 0.6}}, "Si_O_Si_bridges": 36, "oxygens_on_one_Si": 24, "O_O_bonds": 0}, "HSE06_on_that_structure": {"vacuum_step_hafnia_less_silica_eV": -2.752, "slab_gap_eV": 4.401}, "structure_from_the_learned_potentials": {"cell_angstrom": [10.5, 10.5, 28.0], "elements": "O Si Si Si O O O Si O O O O O O O Si O O Si Si O O Si O O Si O O Si O Si O Si O Si O O O Si O O O O O Si Si O O O Si O O O O Si O O Si O O O O O Si O Si O Si Si Si O O O O Hf O O O Hf Hf O Hf O Hf Hf O O Hf O O O O Hf O O O O Hf Hf O O O Hf O O Hf O O O O Hf O Hf Hf O O Hf Hf Hf O O O O O O O O O Hf O O Hf Hf Hf Hf O O O O Hf O O O O O O Mg O O O Sc Mg O O Sc O O O Sc Sc Sc O Sc", "tags": "0001010110010101001110110111000101111000000100001001010101111010110001011212121111122222121211121222222211212221121212112122121111212212112221111111111111111111111", "positions_angstrom": [[7.743, 0.365, 5.343], [9.655, 6.299, 7.962], [7.18, 1.645, 6.218], [3.284, 1.044, 15.08], [1.966, 5.513, 5.545], [2.877, 3.95, 9.536], [10.245, 7.582, 7.177], [1.934, 8.981, 10.079], [0.068, 2.348, 10.516], [6.762, 8.245, 5.149], [7.498, 1.3, 7.796], [8.274, 3.732, 11.205], [8.402, 5.485, 7.312], [10.458, 4.769, 11.836], [0.429, 5.288, 7.884], [9.768, 3.231, 11.608], [3.124, 0.401, 6.57], [3.268, 7.054, 7.308], [3.356, 3.114, 10.874], [4.602, 7.648, 10.704], [4.373, 6.682, 11.993], [9.973, 4.476, 5.592], [5.598, 6.363, 13.018], [6.048, 8.317, 10.993], [5.882, 6.712, 7.136], [0.412, 5.428, 13.277], [8.636, 8.288, 11.511], [7.392, 10.163, 9.891], [1.796, 0.036, 7.44], [5.55, 1.588, 6.019], [4.544, 6.226, 7.894], [1.036, 10.306, 10.628], [3.195, 3.532, 7.986], [9.156, 6.529, 9.459], [2.211, 4.001, 17.343], [9.908, 6.753, 13.31], [3.544, 3.993, 18.368], [1.057, 1.199, 8.334], [6.973, 10.341, 8.345], [4.412, 6.795, 5.01], [4.245, 4.676, 7.512], [9.366, 8.758, 5.158], [4.045, 2.17, 8.095], [4.691, 6.63, 9.445], [7.913, 9.271, 5.738], [8.308, 4.665, 5.914], [7.144, 5.593, 5.111], [2.264, 9.379, 8.485], [4.951, 3.18, 11.195], [2.872, 6.86, 5.73], [5.365, 10.351, 7.987], [6.939, 5.802, 12.242], [7.734, 9.245, 7.387], [3.488, 8.797, 10.595], [6.051, 6.814, 5.524], [2.7, 1.656, 10.515], [7.751, 3.126, 5.888], [7.343, 9.259, 11.265], [1.257, 2.656, 17.503], [3.345, 7.156, 15.789], [6.831, 0.287, 15.68], [1.903, 3.441, 6.974], [10.255, 4.629, 14.57], [0.908, 4.65, 6.451], [1.067, 7.853, 10.793], [0.22, 0.03, 15.276], [0.64, 10.018, 6.469], [0.274, 8.526, 5.977], [4.538, 0.976, 7.137], [1.203, 1.308, 9.988], [1.712, 7.989, 5.34], [7.294, 10.132, 12.632], [8.906, 0.836, 19.0], [2.189, 5.837, 21.169], [10.076, 2.477, 18.803], [10.162, 2.342, 20.963], [6.033, 7.556, 19.336], [2.19, 9.338, 21.172], [7.454, 4.213, 17.58], [4.777, 5.751, 18.908], [8.694, 6.291, 17.666], [10.262, 5.736, 18.895], [2.593, 3.589, 12.22], [3.656, 9.336, 22.57], [6.32, 0.593, 21.468], [7.435, 2.344, 21.17], [4.907, 5.842, 20.985], [6.32, 7.591, 21.468], [6.037, 5.811, 17.362], [4.95, 0.59, 22.942], [3.458, 7.247, 18.806], [7.766, 4.093, 22.986], [10.014, 9.605, 18.807], [6.017, 4.033, 19.334], [8.853, 4.158, 19.04], [7.432, 9.343, 21.173], [0.288, 10.084, 16.895], [3.655, 2.336, 22.57], [8.912, 2.342, 22.55], [10.205, 7.592, 22.917], [7.764, 0.594, 22.985], [10.161, 5.841, 20.962], [3.654, 5.836, 22.567], [4.907, 9.342, 20.986], [2.725, 4.065, 15.841], [4.832, 2.204, 18.766], [2.507, 7.586, 22.986], [0.857, 0.632, 19.306], [2.508, 4.087, 22.985], [4.951, 7.588, 22.943], [1.076, 0.587, 21.45], [2.748, 9.279, 17.594], [2.037, 7.427, 17.133], [1.076, 4.086, 21.448], [1.423, 5.438, 17.616], [2.507, 0.586, 22.99], [8.931, 2.967, 14.82], [8.912, 5.84, 22.55], [3.268, 4.272, 13.933], [6.177, 2.558, 17.209], [10.206, 4.088, 22.918], [5.798, 7.574, 14.03], [10.203, 0.591, 22.918], [4.951, 4.09, 22.944], [8.78, 2.598, 17.053], [4.908, 2.343, 20.987], [3.572, 0.649, 19.115], [6.092, 0.597, 19.148], [4.394, 9.214, 18.853], [9.381, 0.952, 15.172], [2.19, 2.335, 21.172], [9.263, 6.452, 15.388], [1.075, 7.588, 21.448], [8.911, 9.341, 22.55], [7.096, 7.669, 17.459], [7.434, 5.842, 21.171], [8.224, 9.177, 18.056], [8.064, 4.742, 15.716], [7.766, 7.591, 22.984], [6.32, 4.092, 21.468], [10.161, 9.341, 20.963], [0.295, 7.288, 16.189], [0.797, 4.067, 19.471], [3.772, 1.364, 16.641], [7.944, 7.958, 15.558], [3.83, 10.147, 14.559], [10.488, 8.598, 12.253], [5.453, 8.863, 17.157], [1.924, 5.73, 13.592], [7.124, 2.786, 14.022], [4.623, 8.531, 15.27], [5.802, 1.937, 15.245], [0.5, 7.677, 19.132], [5.129, 4.927, 13.703], [6.52, 3.7, 12.242], [9.771, 2.525, 13.045], [1.63, 0.901, 15.2], [10.352, 9.454, 14.13], [7.456, 0.748, 17.58], [8.023, 9.861, 14.42], [8.755, 6.224, 11.267], [4.0, 2.261, 14.28], [2.11, 0.677, 17.661]]}, "structure_after_r2SCAN": {"cell_angstrom": [10.5, 10.5, 28.0], "elements": "O Si Si Si O O O Si O O O O O O O Si O O Si Si O O Si O O Si O O Si O Si O Si O Si O O O Si O O O O O Si Si O O O Si O O O O Si O O Si O O O O O Si O Si O Si Si Si O O O O Hf O O O Hf Hf O Hf O Hf Hf O O Hf O O O O Hf O O O O Hf Hf O O O Hf O O Hf O O O O Hf O Hf Hf O O Hf Hf Hf O O O O O O O O O Hf O O Hf Hf Hf Hf O O O O Hf O O O O O O Mg O O O Sc Mg O O Sc O O O Sc Sc Sc O Sc", "tags": "0001010110010101001110110111000101111000000100001001010101111010110001011212121111122222121211121222222211212221121212112122121111212212112221111111111111111111111", "positions_angstrom": [[7.743, 0.365, 5.343], [9.655, 6.299, 7.962], [7.18, 1.645, 6.218], [3.256, 1.174, 14.848], [1.966, 5.513, 5.545], [2.815, 3.929, 9.515], [10.245, 7.582, 7.177], [1.896, 8.937, 10.032], [0.08, 2.365, 10.401], [6.762, 8.245, 5.149], [7.498, 1.3, 7.796], [8.282, 3.745, 11.039], [8.402, 5.485, 7.312], [10.446, 4.832, 11.654], [0.429, 5.288, 7.884], [9.781, 3.289, 11.446], [3.124, 0.401, 6.57], [3.268, 7.054, 7.308], [3.302, 3.072, 10.824], [4.563, 7.624, 10.691], [4.393, 6.648, 11.986], [9.973, 4.476, 5.592], [5.644, 6.336, 12.985], [5.992, 8.334, 10.936], [5.882, 6.712, 7.136], [0.442, 5.511, 13.067], [8.559, 8.402, 11.534], [7.382, 10.204, 9.881], [1.796, 0.036, 7.44], [5.55, 1.588, 6.019], [4.544, 6.226, 7.894], [0.994, 10.271, 10.627], [3.195, 3.532, 7.986], [9.11, 6.61, 9.419], [2.081, 4.101, 17.05], [9.924, 6.83, 13.096], [3.417, 4.106, 18.06], [1.057, 1.199, 8.334], [6.973, 10.341, 8.345], [4.412, 6.795, 5.01], [4.245, 4.676, 7.512], [9.366, 8.758, 5.158], [4.045, 2.17, 8.095], [4.668, 6.602, 9.45], [7.913, 9.271, 5.738], [8.308, 4.665, 5.914], [7.144, 5.593, 5.111], [2.264, 9.379, 8.485], [4.888, 3.18, 11.133], [2.872, 6.86, 5.73], [5.365, 10.351, 7.987], [6.984, 5.833, 12.185], [7.734, 9.245, 7.387], [3.411, 8.736, 10.633], [6.051, 6.814, 5.524], [2.695, 1.591, 10.497], [7.751, 3.126, 5.888], [7.244, 9.315, 11.231], [1.13, 2.755, 17.193], [3.207, 7.188, 15.517], [6.804, 0.378, 15.431], [1.903, 3.441, 6.974], [10.277, 4.73, 14.366], [0.908, 4.65, 6.451], [0.971, 7.806, 10.649], [0.194, 0.141, 15.012], [0.64, 10.018, 6.469], [0.274, 8.526, 5.977], [4.538, 0.976, 7.137], [1.194, 1.275, 9.968], [1.712, 7.989, 5.34], [7.089, 10.249, 12.534], [8.8, 0.934, 18.697], [2.043, 5.952, 20.822], [9.951, 2.586, 18.479], [10.016, 2.456, 20.616], [5.92, 7.665, 18.99], [2.044, 9.452, 20.825], [7.337, 4.34, 17.267], [4.663, 5.869, 18.556], [8.547, 6.39, 17.371], [10.14, 5.851, 18.55], [2.486, 3.563, 12.13], [3.51, 9.451, 22.223], [6.174, 0.708, 21.121], [7.289, 2.459, 20.824], [4.762, 5.957, 20.639], [6.174, 7.706, 21.121], [5.918, 5.928, 17.011], [4.805, 0.705, 22.596], [3.344, 7.372, 18.502], [7.62, 4.208, 22.64], [9.886, 9.697, 18.486], [5.89, 4.16, 18.989], [8.735, 4.271, 18.727], [7.287, 9.457, 20.826], [0.234, 10.145, 16.611], [3.51, 2.45, 22.223], [8.766, 2.456, 22.204], [10.059, 7.706, 22.57], [7.618, 0.709, 22.638], [10.015, 5.955, 20.616], [3.509, 5.951, 22.221], [4.761, 9.456, 20.64], [2.611, 4.119, 15.555], [4.683, 2.299, 18.379], [2.362, 7.7, 22.639], [0.732, 0.729, 18.983], [2.362, 4.201, 22.639], [4.805, 7.702, 22.596], [0.93, 0.701, 21.104], [2.712, 9.403, 17.206], [1.928, 7.555, 16.863], [0.93, 4.201, 21.101], [1.313, 5.544, 17.294], [2.361, 0.701, 22.644], [8.945, 3.069, 14.597], [8.766, 5.955, 22.203], [3.269, 4.375, 13.719], [6.09, 2.665, 16.882], [10.06, 4.203, 22.572], [5.789, 7.545, 14.006], [10.057, 0.706, 22.571], [4.805, 4.205, 22.597], [8.678, 2.707, 16.771], [4.762, 2.458, 20.64], [3.434, 0.749, 18.828], [5.946, 0.691, 18.807], [4.309, 9.339, 18.508], [9.355, 1.05, 14.961], [2.044, 2.45, 20.825], [9.201, 6.547, 15.092], [0.929, 7.702, 21.101], [8.766, 9.455, 22.204], [6.986, 7.783, 17.086], [7.289, 5.956, 20.824], [8.097, 9.27, 17.77], [8.012, 4.85, 15.409], [7.62, 7.706, 22.638], [6.174, 4.207, 21.122], [10.015, 9.456, 20.616], [0.169, 7.396, 15.976], [0.677, 4.183, 19.128], [3.694, 1.506, 16.43], [7.951, 8.095, 15.266], [3.782, 10.275, 14.319], [10.467, 8.773, 12.026], [5.348, 8.964, 16.804], [1.95, 5.846, 13.338], [7.182, 2.828, 13.752], [4.451, 8.585, 14.983], [5.822, 2.016, 14.901], [0.404, 7.786, 18.829], [5.197, 4.894, 13.634], [6.534, 3.725, 12.038], [9.835, 2.585, 12.882], [1.6, 1.016, 14.97], [10.343, 9.569, 13.872], [7.355, 0.867, 17.287], [8.02, 9.948, 14.202], [8.769, 6.333, 11.223], [4.015, 2.361, 14.062], [1.994, 0.771, 17.367]]}, "run_times": ["melt and quench of 2 cells with the learned potential PET-MAD, 64 runs (163 atoms): 2,967 to 6,470 s each on 4 vCPUs (AMD EPYC, Intel Xeon).", "r²SCAN relaxation, 128 runs (163 atoms): 99 to 826 s each on 16 vCPUs (AMD EPYC, Intel Xeon).", "HSE06 single point, 4 runs (163 atoms): 669 to 952 s each on 16 vCPUs (Intel Xeon)."]}